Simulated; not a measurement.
{"formula": "NaBa2Al2H11", "space_group": "I4/mmm", "property": "spin–orbit splittings at the band edges", "method": {"name": "r²SCAN with spin–orbit coupling", "program": "dft", "known_error": "In our tests on 11 semiconductors with no atom heavier than tellurium, r²SCAN's split-off energies were typically 5% under the measured ones (in Carrier and Wei, arXiv:cond-mat/0403409), while its gaps are usually too narrow, and its spin splittings have had only one test against measurement (Sakano et al., arXiv:1205.3005)."}, "notes": ["The bands, and so the gap, were made self-consistent with spin–orbit coupling, with no atom moved.", "The crystal has an inversion, which with time reversal keeps every level twofold, so no band's spins are split.", "Coordinates of k are in the reciprocal axes of the conventional cell.", "The remaining notes are on the crystal's structure and ground state.", "The gap in r²SCAN is typically 20 to 30% too narrow, by our tests."], "values": {"r²SCAN_gap_without_the_coupling_eV": 3.06, "r²SCAN_gap_with_the_coupling_eV": 3.06, "valence_top_at": "Γ", "conduction_bottom_at": "zone-boundary point k = (0.5, 0.5, 0)", "valence_spin_splitting_meV": 0, "valence_spin_splitting_coefficient_α_eV_Å": 0, "conduction_spin_splitting_meV": 0, "conduction_spin_splitting_coefficient_α_eV_Å": 0}, "structure": {"cell": {"a": 5.581, "c": 14.243}, "sites": [["Na", "2a", 0, 0, 0], ["Ba", "4d", 0, 0.5, 0.25], ["Al", "4e", 0, 0, 0.3846], ["H", "2b", 0, 0, 0.5], ["H", "4e", 0, 0, 0.2588], ["H", "16m", 0.2212, 0.2212, 0.3774]], "relaxed_in": "r²SCAN", "starting_structure": "a calculated one, made by putting other elements into a structure from the Materials Project or the Crystallography Open Database and relaxing it with the learned potential PET-OMat"}, "ground_state": {"method": "r²SCAN", "program": "dft", "energy_above_hull_meV_per_atom": 26, "magnetic_order": "none"}, "notes_on_the_results": {"notes": ["Without the coupling, neither edge is a threefold level that lies clear of the other bands, so no split-off energy is given."]}, "run_times": {"this_property": ["r²SCAN+SOC single point with band energies (16 atoms, 75 k-points, with a search for the band edges over many further k-points): 10 s on 16 vCPUs (Intel Xeon)."]}}